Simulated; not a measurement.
{"formula": "InCrF6", "space_group": "R-3", "property": "relaxed structure and formation energy", "method": {"name": "r²SCAN+U (U = 1 eV on Cr)", "program": "dft", "known_error": "On oxides and halides with a U in our tests, it missed measured formation enthalpies by 0.03 eV per atom and volumes by 1% on average. Its competing phases and elements may have used one too. Put on one zero, their energies agreed within 0.13 meV per atom in nine of ten, but about one magnetic run in fifty ended in another state."}, "notes": ["A learned potential took the relaxation's first steps, and DFT finished it. No distortion of lower symmetry was looked for, except any that an order of spins or orbitals brings, so the crystal may be unstable against one.", "The hull is built from a list of measured and predicted phases of these elements, in the same method. Most of those were relaxed by a learned potential and then loosely by DFT, which in a few left the potential's cell as it was.", "The energies of the metals with a U, and of O₂, F₂ and Cl₂, each have a shift that is fitted to measured formation enthalpies.", "In our tests on fluorides of Cr and Co, the method favoured the metal's higher valence by about 0.2 eV per metal atom, which bears on the energy above the hull.", "The formation energy is relative to tetragonal In, Cr's fitted energy and F₂'s fitted energy.", "Our list of phases has no other structure of this formula, so none was compared.", "In our tests on five chlorides and bromides, the gap in r²SCAN with a U was up to 1.5 eV too narrow. We have tested no fluoride, whose gap may be several eV too narrow.", "r²SCAN+U can choose the wrong magnetic order, or give one to a crystal that really has none."], "caution": "Some of these results are doubtful; see the notes after them.", "values": {"formation_energy_eV_per_atom": -2.935, "energy_above_hull_meV_per_atom": 0, "band_gap_eV": 3.53, "gap_is_direct": true, "least_direct_gap_eV": 3.53, "density_g_per_cm3": 4.46, "volume_Å3_per_atom": 13.07, "magnetic_order": "ferromagnetic", "kind_of_order_is_decided_in_this_method": false, "net_moment_μB_per_formula_unit": 3.0, "dimensions_of_bonding": 3, "is_polar": false, "nearest_neighbours_Å": {"Cr–F": 1.91, "In–F": 2.08}, "neighbours": {"In": "6 F at 2.08 Å [InF₆ octahedron]", "Cr": "6 F at 1.91 Å [CrF₆ octahedron]", "F": "1 Cr at 1.91 Å and 1 In at 2.08 Å (Cr–F–In 140°)"}, "shortest_distances_of_other_pairs_Å": {"In–Cr": 3.75}, "lowest_mixture_of_other_formulas": [{"formula": "CrF3", "space_group": "R-3c", "share_of_atoms": 0.5, "formation_energy_eV_per_atom": -3.044, "structure_is_from": "the Materials Project"}, {"formula": "InF3", "space_group": "R-3c", "share_of_atoms": 0.5, "formation_energy_eV_per_atom": -2.82, "structure_is_from": "the Materials Project"}], "energy_above_that_mixture_meV_per_atom": -3}, "structure": {"cell": {"a": 5.101, "c": 13.919}, "sites": [["In", "3a", 0, 0, 0], ["Cr", "3b", 0, 0, 0.5], ["F", "18f", 0.0171, 0.3747, 0.2466]], "relaxed_in": "r²SCAN+U (U = 1 eV on Cr)", "before_relaxation": {"source": "a calculated one, made by putting other elements into a structure from the Materials Project or the Crystallography Open Database and relaxing it with the learned potential PET-OMat", "space_group": "R-3", "cell": {"a": 5.249, "c": 14.108}, "sites": [["In", "3a", 0, 0, 0], ["Cr", "3b", 0, 0, 0.5], ["F", "18f", 0.0161, 0.3836, 0.2471]]}}, "notes_on_the_results": {"notes": ["The lowest orders that were compared lie within 1 meV per magnetic atom of each other, so in this method the crystal would order only below about 10 K, if at all, unless other pairs of spins couple more strongly.", "Through its 6 F, In shares corners with 6 Cr. Through its 6 F, Cr shares corners with 6 In.", "The relaxed crystal is itself among the listed phases, one from Alexandria.", "The magnetic order is undecided, since the lowest states are too close to rank with confidence.", "The gap depends on the order: in r²SCAN+U and on the same k-points, another state, with opposed spins and no net moment, has a gap that is 0.21 eV wider.", "Occupations of the d shells' natural orbitals, out of 1 for each spin, with U = 1 eV on Cr: Cr, majority 0.97 × 3, 0.23 × 2 and minority 0.19 × 2, 0.09, 0.08 × 2.", "The band gap is direct, at the zone-boundary point k = (0, 0.5, 1). Both edges of the gap belong to the majority spin. Here k is in the reciprocal axes of the conventional cell."]}, "run_times": {"relaxation_and_ground_state": ["r²SCAN+U single point, 8 runs: from 4 s (8 atoms, 108 k-points, spin-polarised, light settings) to 15 s (8 atoms, 8×8×8 k-mesh, spin-polarised) on 4 vCPUs (AMD EPYC), summing to 57 s.", "r²SCAN+U single point, 3 runs (16 atoms, spin-polarised): from 6 s (64 k-points, light settings) to 21 s (256 k-points) on 16 vCPUs (AMD EPYC), summing to 37 s.", "r²SCAN+U relaxation (8 atoms, 98 k-points, spin-polarised, 8 steps): 16 s on 4 vCPUs (AMD EPYC).", "r²SCAN+U single point with band energies, 2 runs (8 atoms, 8×8×8 k-mesh, spin-polarised): 8 s (bands at 7 k-points) and 9 s (bands at 90 k-points) on 16 vCPUs (AMD EPYC).", "Together these used 19 vCPU-minutes."]}}